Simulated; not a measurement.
{"material": "amorphous SiO₂/largely crystalline HfO₂ with an oxide layer of 75% Mg and 25% Ca", "family": "dipole layers between amorphous silica and largely crystalline hafnia", "design": {"dopant": "Mg", "codopant": "Ca", "share": 25}, "added_cations_1e14_per_cm2": {"Ca": 1.81, "Mg": 5.44}, "method": "Learned potentials made this structure. NEP89 quenched the two films, and PET-MAD relaxed them, and then, with every mass set to 25 u, melted the middle of the stack at 5000 K, held it at 3200 K for 4.5 ps, cooled it to 1400 K in 9 ps and then to 100 K, and relaxed it. r²SCAN at 500 eV (PAW, Γ point, dipole correction) then relaxed it for up to 12 steps, towards 0.12 eV/Å. Atoms tagged 0 stayed where the potentials put them, and those tagged 2 moved as one body. The undoped stacks' and crystalline oxides' values were calculated beforehand in the DFT code, with the same PAW files. A threshold shift is the vacuum step of a blank, which is the same stack with a layer of HfO₂, less this stack's.", "check_against_measurements": "This method missed its check: for six elements, differences between mean shifts were 0.32 V off, where 0.25 was allowed and predicting no change gives 0.44. That supports a large change's direction, and not its size. The other quantities are unchecked. No measured shift was compared for Ca.", "limits": "There is no silicon channel, gate metal or fixed charge, and the layer was put at the interface by hand. The potentials have no explicit long-range electrostatics. PET-MAD's energies favour large dipoles more than r²SCAN's do, so it probably exaggerates differences between layers. The slab's free faces can set its gap. The melt's height is fixed by an assumed volume for each oxide, which the added thickness mostly repeats.", "note": "This is one small glass. Its step scatters from glass to glass by 0.6 to 1.2 V, depending on the layer, so only the mean of many is a prediction. A state's shares are as the DFT code divides it among the atoms, and another division would give other shares.", "zero_of_the_shifts": "The blank only adds HfO₂ to HfO₂, which should shift nothing, yet its vacuum step lies 0.26 ± 0.05 V from that of the stack with no layer, for an unknown cause. So the zero of these shifts is unsure by about that much, and those from the blank were mostly more negative than the measured ones.", "threshold_shift_of_all_cells_V": {"mean": -0.391, "standard_error": 0.074, "cells": 128, "mean_from_the_stack_with_no_layer": -0.126}, "r2SCAN": {"vacuum_step_hafnia_less_silica_eV": -1.378, "slab_gap_eV": 3.588, "highest_filled_state_shares": {"O": 0.94, "Si": 0.03, "Hf": 0.0, "Mg": 0.0, "Ca": 0.03}, "lowest_empty_state_shares": {"O": 0.39, "Si": 0.0, "Hf": 0.61, "Mg": 0.0, "Ca": 0.0}, "threshold_shift_V": -0.444, "largest_force_left_eV_per_angstrom": 0.054, "dopants": {"Ca": {"effective_coordination_number": 3.77, "oxygen_bond_angstrom": 2.258, "share_of_its_oxygens_on_Si": 1.0, "share_of_its_oxygens_on_Hf": 0.14}, "Mg": {"effective_coordination_number": 4.0, "oxygen_bond_angstrom": 2.0, "share_of_its_oxygens_on_Si": 0.61, "share_of_its_oxygens_on_Hf": 0.5}}, "Si_O_Si_bridges": 37, "oxygens_on_one_Si": 22, "O_O_bonds": 0}, "structure_from_the_learned_potentials": {"cell_angstrom": [10.5, 10.5, 28.0], "elements": "O O Si O O O O O O Si Si Si Si O O Si O Si O O O Si Si O O Si O O Si O O O O Si O Si Si O O Si O O O O O O O O Si O O O Si O O O O Si Si Si Si O Si Si O O O O O Si O O Hf O O Hf O Hf Hf O O O Hf Hf O O Hf O Hf O Hf O O O Hf O Hf O O O O O Hf O O O O O O O O O O O O O O O O Hf O O Hf Hf O O O Hf O O Hf Hf O O O Hf O O Hf Hf O Hf Hf Hf O O Mg O Mg Mg Ca Mg O Ca O O Mg O O Mg", "tags": "1100100101001000111011101110101010011110011010010110010101100001001110102121212121212111222222121111122122221112111121111112112222112222122121221111111111111111", "positions_angstrom": [[3.045, 7.901, 15.71], [4.507, 8.376, 9.853], [0.344, 5.976, 6.144], [9.718, 9.804, 5.333], [4.596, 1.729, 9.867], [4.152, 6.838, 7.831], [7.251, 0.693, 5.217], [8.484, 4.425, 11.558], [0.529, 8.757, 7.451], [7.038, 10.223, 11.375], [0.458, 9.596, 8.823], [3.5, 6.407, 6.404], [3.123, 2.536, 13.576], [6.832, 5.11, 6.694], [0.654, 3.058, 7.876], [5.507, 4.121, 6.562], [6.995, 10.29, 9.728], [9.57, 8.435, 11.233], [8.127, 5.225, 9.178], [6.113, 8.684, 7.836], [1.482, 2.388, 10.292], [5.204, 3.164, 9.657], [9.094, 5.607, 12.482], [4.323, 5.068, 5.947], [8.09, 6.245, 13.525], [1.83, 8.265, 11.129], [8.004, 7.958, 17.806], [5.189, 3.599, 8.07], [0.363, 2.166, 9.197], [5.562, 2.706, 5.69], [4.433, 4.274, 10.615], [8.28, 10.356, 7.42], [7.107, 1.042, 12.213], [6.818, 10.139, 8.103], [4.544, 0.043, 5.3], [1.506, 8.231, 15.265], [6.706, 8.269, 16.805], [5.734, 9.349, 11.924], [9.731, 8.931, 9.678], [5.759, 1.071, 5.854], [3.595, 9.379, 7.451], [5.042, 6.865, 12.164], [6.798, 3.144, 10.072], [9.48, 6.137, 7.074], [1.313, 9.561, 14.488], [8.721, 3.647, 7.424], [3.735, 7.748, 5.442], [1.782, 9.264, 9.769], [0.486, 8.895, 5.817], [9.408, 2.689, 9.778], [9.564, 6.824, 11.49], [1.92, 6.02, 6.622], [4.563, 8.34, 8.255], [6.753, 7.442, 15.468], [1.916, 9.595, 5.372], [0.9, 5.614, 17.004], [0.292, 7.362, 5.248], [4.64, 8.258, 11.465], [9.688, 3.126, 14.052], [8.717, 0.44, 5.949], [3.476, 9.358, 5.823], [0.119, 4.393, 5.665], [10.071, 3.192, 6.659], [8.238, 3.82, 10.074], [9.642, 1.796, 5.947], [0.574, 0.648, 8.447], [2.346, 3.989, 13.341], [1.859, 6.721, 10.886], [6.125, 2.344, 15.531], [8.234, 5.179, 7.561], [8.281, 9.186, 11.805], [5.866, 0.78, 7.45], [6.614, 5.904, 21.256], [9.977, 3.313, 18.606], [4.865, 7.017, 20.966], [8.286, 4.455, 18.644], [6.612, 4.531, 22.729], [5.15, 4.299, 18.712], [1.366, 3.24, 22.357], [5.744, 5.126, 14.27], [3.116, 4.531, 22.727], [5.251, 5.297, 16.995], [8.365, 8.49, 22.352], [3.093, 1.36, 17.137], [1.367, 9.746, 20.77], [2.538, 1.295, 12.792], [6.391, 1.316, 17.207], [2.856, 8.188, 18.501], [3.113, 5.904, 21.254], [3.114, 9.781, 22.728], [10.115, 0.657, 21.252], [10.114, 4.534, 22.729], [3.115, 2.09, 22.783], [6.615, 7.34, 22.781], [9.852, 7.007, 17.557], [1.366, 4.495, 20.773], [1.262, 4.517, 18.639], [1.791, 2.845, 17.789], [0.937, 6.85, 14.551], [10.198, 0.53, 19.055], [8.569, 5.442, 16.913], [8.363, 4.495, 20.774], [8.365, 3.24, 22.356], [0.059, 3.26, 15.506], [10.115, 2.092, 22.781], [3.114, 7.34, 22.779], [4.865, 1.769, 20.966], [10.115, 7.343, 22.78], [8.556, 1.159, 17.218], [3.157, 8.842, 11.91], [3.154, 2.34, 15.234], [8.363, 9.745, 20.768], [6.658, 5.587, 19.212], [10.094, 8.503, 18.945], [3.114, 5.153, 15.775], [2.953, 0.406, 19.067], [8.364, 7.02, 20.965], [1.285, 0.4, 16.988], [6.858, 3.087, 18.384], [8.454, 9.926, 18.571], [0.644, 8.325, 16.706], [6.695, 0.315, 19.133], [4.74, 3.89, 15.5], [6.614, 0.654, 21.256], [5.332, 7.999, 17.659], [3.203, 5.372, 18.885], [10.114, 9.783, 22.722], [1.366, 8.49, 22.353], [4.864, 9.742, 20.772], [1.366, 1.772, 20.966], [1.317, 4.979, 14.969], [1.334, 9.505, 18.582], [4.866, 4.493, 20.771], [6.615, 2.09, 22.782], [6.615, 9.781, 22.728], [4.865, 8.488, 22.355], [10.112, 1.791, 13.349], [8.364, 1.771, 20.965], [3.114, 0.655, 21.257], [10.397, 1.871, 17.296], [1.364, 7.02, 20.964], [3.702, 6.822, 17.195], [10.114, 5.906, 21.257], [4.866, 3.239, 22.354], [4.699, 2.975, 13.335], [10.224, 4.664, 13.354], [7.589, 5.263, 15.169], [4.5, 2.808, 17.525], [0.851, 0.346, 13.253], [4.968, 4.823, 12.413], [2.187, 4.518, 10.86], [6.307, 7.049, 13.671], [7.073, 9.856, 16.724], [3.013, 0.689, 10.649], [10.062, 5.774, 19.166], [4.686, 0.212, 17.107], [4.532, 9.515, 18.764], [8.142, 3.436, 14.31], [0.5, 8.943, 11.922], [6.691, 2.234, 13.61]]}, "structure_after_r2SCAN": {"cell_angstrom": [10.5, 10.5, 28.0], "elements": "O O Si O O O O O O Si Si Si Si O O Si O Si O O O Si Si O O Si O O Si O O O O Si O Si Si O O Si O O O O O O O O Si O O O Si O O O O Si Si Si Si O Si Si O O O O O Si O O Hf O O Hf O Hf Hf O O O Hf Hf O O Hf O Hf O Hf O O O Hf O Hf O O O O O Hf O O O O O O O O O O O O O O O O Hf O O Hf Hf O O O Hf O O Hf Hf O O O Hf O O Hf Hf O Hf Hf Hf O O Mg O Mg Mg Ca Mg O Ca O O Mg O O Mg", "tags": "1100100101001000111011101110101010011110011010010110010101100001001110102121212121212111222222121111122122221112111121111112112222112222122121221111111111111111", "positions_angstrom": [[3.302, 8.107, 15.5], [4.475, 8.477, 9.839], [0.344, 5.976, 6.144], [9.718, 9.804, 5.333], [4.628, 1.768, 9.881], [4.152, 6.838, 7.831], [7.251, 0.693, 5.217], [8.575, 4.431, 11.534], [0.529, 8.757, 7.451], [7.05, 10.26, 11.354], [0.458, 9.596, 8.823], [3.5, 6.407, 6.404], [3.35, 2.682, 13.428], [6.832, 5.11, 6.694], [0.654, 3.058, 7.876], [5.507, 4.121, 6.562], [6.996, 10.314, 9.714], [9.54, 8.453, 11.174], [8.125, 5.223, 9.173], [6.113, 8.684, 7.836], [1.462, 2.373, 10.289], [5.197, 3.214, 9.661], [9.224, 5.671, 12.35], [4.323, 5.068, 5.947], [8.297, 6.396, 13.404], [1.806, 8.273, 11.154], [8.251, 8.203, 17.578], [5.189, 3.599, 8.07], [0.349, 2.157, 9.188], [5.562, 2.706, 5.69], [4.402, 4.349, 10.547], [8.28, 10.356, 7.42], [7.284, 1.071, 12.175], [6.818, 10.139, 8.103], [4.544, 0.043, 5.3], [1.755, 8.427, 15.068], [6.943, 8.512, 16.588], [5.671, 9.522, 11.908], [9.682, 9.029, 9.654], [5.759, 1.071, 5.854], [3.595, 9.379, 7.451], [5.13, 6.996, 12.071], [6.775, 3.219, 10.147], [9.48, 6.137, 7.074], [1.529, 9.761, 14.31], [8.721, 3.647, 7.424], [3.735, 7.748, 5.442], [1.758, 9.236, 9.769], [0.486, 8.895, 5.817], [9.379, 2.667, 9.748], [9.604, 6.827, 11.262], [1.92, 6.02, 6.622], [4.563, 8.34, 8.255], [6.947, 7.666, 15.261], [1.916, 9.595, 5.372], [1.102, 5.807, 16.798], [0.292, 7.362, 5.248], [4.624, 8.382, 11.448], [9.877, 3.323, 13.951], [8.717, 0.44, 5.949], [3.476, 9.358, 5.823], [0.119, 4.393, 5.665], [10.071, 3.192, 6.659], [8.244, 3.822, 10.068], [9.642, 1.796, 5.947], [0.574, 0.648, 8.447], [2.581, 4.147, 13.208], [1.9, 6.728, 10.936], [6.331, 2.551, 15.358], [8.234, 5.179, 7.561], [8.184, 9.079, 11.766], [5.866, 0.78, 7.45], [6.859, 6.134, 21.061], [10.22, 3.55, 18.422], [5.11, 7.248, 20.77], [8.526, 4.681, 18.456], [6.858, 4.761, 22.533], [5.396, 4.537, 18.514], [1.612, 3.471, 22.161], [5.922, 5.311, 14.087], [3.361, 4.762, 22.532], [5.518, 5.508, 16.785], [8.61, 8.721, 22.156], [3.338, 1.572, 16.98], [1.613, 9.976, 20.574], [2.713, 1.456, 12.665], [6.634, 1.539, 17.018], [3.11, 8.417, 18.294], [3.359, 6.134, 21.058], [3.36, 10.011, 22.533], [10.36, 0.888, 21.057], [10.36, 4.764, 22.533], [3.36, 2.321, 22.587], [6.86, 7.571, 22.586], [10.085, 7.232, 17.363], [1.612, 4.725, 20.577], [1.503, 4.744, 18.444], [2.032, 3.063, 17.63], [1.197, 7.046, 14.345], [10.44, 0.761, 18.874], [8.797, 5.679, 16.738], [8.608, 4.726, 20.578], [8.61, 3.47, 22.16], [0.292, 3.453, 15.361], [10.36, 2.322, 22.585], [3.359, 7.57, 22.583], [5.11, 1.999, 20.77], [10.36, 7.574, 22.584], [8.798, 1.386, 17.044], [3.129, 8.892, 11.914], [3.374, 2.512, 15.082], [8.608, 9.975, 20.573], [6.904, 5.82, 19.018], [10.331, 8.735, 18.746], [3.331, 5.358, 15.616], [3.198, 0.625, 18.893], [8.61, 7.25, 20.769], [1.53, 0.607, 16.815], [7.1, 3.325, 18.183], [8.693, 10.155, 18.372], [0.913, 8.508, 16.516], [6.94, 0.539, 18.945], [4.944, 4.083, 15.326], [6.86, 0.885, 21.06], [5.588, 8.231, 17.465], [3.449, 5.614, 18.677], [10.359, 10.014, 22.526], [1.611, 8.721, 22.157], [5.11, 9.972, 20.576], [1.612, 2.002, 20.77], [1.547, 5.186, 14.802], [1.58, 9.718, 18.394], [5.111, 4.723, 20.575], [6.861, 2.321, 22.586], [6.861, 10.012, 22.532], [5.111, 8.718, 22.159], [10.234, 1.976, 13.238], [8.61, 2.002, 20.769], [3.36, 0.885, 21.061], [10.645, 2.084, 17.142], [1.61, 7.251, 20.768], [3.966, 7.049, 16.989], [10.359, 6.136, 21.061], [5.111, 3.47, 22.159], [4.914, 3.123, 13.177], [10.433, 4.808, 13.183], [7.733, 5.497, 15.06], [4.725, 3.029, 17.371], [1.004, 0.585, 13.158], [5.029, 4.992, 12.274], [2.162, 4.527, 10.858], [6.527, 7.252, 13.453], [7.313, 10.096, 16.511], [3.035, 0.69, 10.545], [10.308, 6.016, 18.973], [4.929, 0.429, 16.935], [4.78, 9.736, 18.574], [8.344, 3.659, 14.234], [0.451, 8.936, 11.899], [6.919, 2.427, 13.445]]}, "run_times": ["melt and quench of 2 cells with the learned potential PET-MAD, 64 runs (160 atoms): 2,763 to 6,867 s each on 4 vCPUs (AMD EPYC).", "r²SCAN relaxation, 128 runs (160 atoms): 96 to 1,149 s each on 16 vCPUs (AMD EPYC, Intel Xeon).", "HSE06 single point, 4 runs (160 atoms): 396 to 776 s each on 16 vCPUs (AMD EPYC, Intel Xeon)."]}